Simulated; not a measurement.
{"formula": "Ca3Ge2P4", "space_group": "P2_1/c", "property": "point defect", "of": {"defect": "Si on P's site", "site": ["P", "4e", 0.4905, 0.1974, 0.7731]}, "method": {"name": "HSE06 supercell at one k-point, with the atoms held where r²SCAN left them after a search in PBEsol, and corrected for its size", "program": "VASP 6.6.1, with our DFT code for the band gap and the permittivities, and pydefect 0.10.1 for the correction"}, "notes": ["Only the nearest neighbours are listed, so longer bonds may be left out."], "structure": {"cell": {"a": 7.127, "b": 17.474, "c": 7.056, "beta": 111.73}, "sites": [["Ca", "4e", 0.2157, 0.1831, 0.0117], ["Ca", "4e", 0.2571, 0.0607, 0.5115], ["Ca", "4e", 0.2622, 0.5596, 0.5043], ["Ge", "4e", 0.2092, 0.6259, 0.0303], ["Ge", "4e", 0.3187, 0.742, 0.9158], ["P", "4e", 0.0049, 0.5592, 0.7502], ["P", "4e", 0.0367, 0.6852, 0.224], ["P", "4e", 0.4905, 0.1974, 0.7731], ["P", "4e", 0.4998, 0.5661, 0.2448]], "relaxed_in": "r²SCAN", "starting_structure": "a measured one from the Crystallography Open Database"}, "values": {"host_band_gap_eV": 1.38, "stable_charges": [0, -1], "transition_levels": [{"charges": "0/-1", "above_valence_band_eV": 0.46, "below_conduction_band_eV": 0.91}]}, "ground_state": {"method": "r²SCAN", "program": "our DFT code", "energy_above_hull_meV_per_atom": 0, "magnetic_order": "none"}, "notes_on_the_results": {"notes": ["Charges from +1 to −1 were calculated, in a supercell of 108 atoms whose images lie 11.7 Å apart. There, at one mean-value k-point, away from Γ, VASP relaxed eleven defect structures with PBEsol, and then, with r²SCAN, the best at each charge that the defect held. A relaxation stops, often at its first step in the second functional, once it is predicted to gain under 4 meV more in the first or 8 meV in the second, and that gain is counted. One that runs out of steps may have up to 50 meV left. The size correction (after Kumagai and Oba) uses a static permittivity of 15.0 to 16.5 by axis. Of three sites it is on the one that is lowest at a charge of −1, by 0.08 and 0.75 eV in PBEsol. Its other charges were started only there, and on another site its levels may differ. Of the four sites that P has, only three were calculated.", "VASP then ran HSE06 on four of the defect's structures and on the perfect cell, with the atoms held. Those are the states that were stable in r²SCAN or might become so, and the hybrid hasn't tested any other charge. The valence-band top is the perfect cell's highest level, moved by r²SCAN's step from its k-point to the true top, and the gap of 1.4 eV is HSE06's by our DFT code.", "As the Fermi level rises through the gap, the defect's charge goes from 0 to −1. (0/−1) lies 0.46 eV above the valence-band top and 0.91 eV below the conduction-band bottom. No positive state was found to be stable in the gap (though the crossing (+1/0) lies only 0.28 eV inside the valence band).", "Counting from the valence-band top, the study from r²SCAN's energies, in the same gap, has (0/−1) at 0.47 eV.", "At a charge of −1, it has 2 Ge at 2.38 Å, where P had 2 Ge at 2.36 Å. At a charge of 0, with one unpaired electron and 53% of the atoms' spin on one Si, it has 2 Ge at 2.40 Å, where P had 2 Ge at 2.36 Å.", "The remaining notes are on the crystal's structure and ground state.", "At its size, the gap in r²SCAN is typically 20 to 40% too narrow, by our tests, and can be under half the real one."], "on_the_method": {"known_error": "Only two deep acceptors' levels were checked, which were 0.06 and 0.13 eV deeper than measured."}}, "run_times": {"this_property": ["Our DFT code, r²SCAN single point (36 atoms, 12 k-points): 24 s on 4 vCPUs (AMD EPYC).", "Our DFT code, HSE06 single point (36 atoms, 12 k-points): 3.9 min on 32 vCPUs (AMD EPYC).", "Our DFT code, r²SCAN single point with band energies (36 atoms, 24 k-points, bands at 4 k-points): 21 s on 16 vCPUs (AMD EPYC).", "Our DFT code, r²SCAN DFPT Γ-point phonons, permittivity and Born charges with their ground state (36 atoms, 30 k-points, further k-points of its own for the field's response): 10 min on 16 vCPUs (AMD EPYC).", "pydefect, finite-size charge corrections, 41 runs: 2 to 7 s each on 4 vCPUs, summing to 3.1 min.", "Its runs, timed or not, include those on the perfect crystal, and the semilocal search for the defect's structures."]}}